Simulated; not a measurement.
{"series": "Co(tmeda)Cl2* → Co(CH3N(CH2)CH2CH2N(CH3)CH3)Cl2* + H* (tmeda is tetramethylethylenediamine, C6H16N2) on CoSi(100)", "what_changes": "the layer that covers the face", "about": "These values are gathered from the members' own records, and the series may have further members that aren't given here. A pair of members is compared in the methods that have both. The methods disagree on it if two put it in opposite orders, each by more than any stated margin, and it's otherwise too close to tell if one is within that margin. Signs are counted likewise. A percentage is null where the mean size is within the margin. Agreement between methods doesn't show that they're right.", "quantities": [{"quantity": "the top above the free molecule, in eV", "methods_and_checks": ["Plane-wave PAW DFT. rev-vdW-DF2 made the structures and vibrations, from starts that learned potentials proposed, and r²SCAN+rVV10, optB88-vdW and RPBE are single points on those structures. optB88-vdW is close kin to rev-vdW-DF2, so their agreement shows little. RPBE has no dispersion, so it binds large fragments too weakly, to the slab and to each other. A star marks what is adsorbed. Energies are electronic, with no zero-point energy unless they say so. PET-MAD ran with D3 dispersion. A covered cell keeps its whole layer, and no barrier to getting through that is counted. Against 15 barriers of small molecules on Ru, Rh, Ir and NiAl, derived from measurements (three are those of functionals that match molecular beams, one of them RPBE), the mean absolute error was 0.41 eV (46% of the mean size) in rev-vdW-DF2, 0.50 (55%) in r²SCAN+rVV10, 0.35 (39%) in optB88-vdW and 0.16 (18%) in RPBE. On average rev-vdW-DF2 put the 7 from the gas 0.56 eV (77%) too low, the 5 splittings on the surface 0.29 eV (31%) too low and the 3 recombinations 0.28 eV (22%) too high. In rev-vdW-DF2, 29 differences between them of over 0.2 eV (0.87 on average) were 58% off, and 86% had the right sign. So rev-vdW-DF2 missed our pass mark (0.2 eV and 25%, with differences under 50% off and 85% right in sign). RPBE met it. Trends between faces are barely tested. No measured case had a halogen, a precursor or a large ligand, or was on Mo or a silicide. That check is of clean faces. Among spectators only two values were checked, water's binding among O on Ru and CO's barrier to burning among O on Rh (with 0.44 of a layer, against the measured 0.5), and the mean absolute error was 0.18 eV (20% of the mean size) in rev-vdW-DF2, 0.33 (37%) in r²SCAN+rVV10, 0.18 (21%) in optB88-vdW and 0.27 (30%) in RPBE. These are too few for a pass."], "members": [{"member": "none", "rev-vdW-DF2": -2.5, "optB88-vdW": -2.39, "RPBE": -0.03, "r²SCAN+rVV10": -1.9}, {"member": "N(CH3)2*, 4 in the cell, or 2.6 a nm²", "note": "Its own record lists doubts.", "rev-vdW-DF2": -1.19, "optB88-vdW": -1.1, "RPBE": 2.25}, {"member": "I*, 6 in the cell, or 3.8 a nm²", "note": "Its own record lists doubts.", "rev-vdW-DF2": -1.21, "optB88-vdW": -1.21, "RPBE": 2.18}, {"member": "CH3*, 8 in the cell, or 5.1 a nm²", "note": "Its own record lists doubts.", "rev-vdW-DF2": -0.26, "optB88-vdW": -0.44, "RPBE": 2.05}, {"member": "Cl*, 10 in the cell, or 6.4 a nm²", "note": "Its own record lists doubts.", "rev-vdW-DF2": 0.04, "optB88-vdW": -0.03, "RPBE": 2.69}, {"member": "H*, 16 in the cell, or 10.2 a nm²", "note": "Its own record lists doubts.", "rev-vdW-DF2": 0.34, "r²SCAN+rVV10": 0.99, "optB88-vdW": 0.49, "RPBE": 3.15}, {"member": "Si*, 22 in the cell, or 14.1 a nm²", "note": "Its own record lists doubts.", "rev-vdW-DF2": -0.58, "r²SCAN+rVV10": 0.27, "optB88-vdW": -0.68, "RPBE": 1.25}, {"member": "Co*, 32 in the cell, or 20.5 a nm²", "note": "On the lowest proposed path DFT couldn't converge this step's saddle, so the barrier is only an estimate, which may be too high or too low. Its own record lists doubts.", "optB88-vdW": -2.55, "RPBE": 0.0}]}]}